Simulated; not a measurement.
{"formula": "Y2Ti2O7", "space_group": "C2/m", "property": "Seebeck coefficient against doping and temperature", "of": {"carriers": "holes"}, "method": {"name": "Boltzmann equation at a constant relaxation time, on r²SCAN's bands with spin–orbit coupling", "program": "The DFT code and BoltzTraP2 26.3.1", "known_error": "In our only tests with gaps over 1 eV in r²SCAN, on three oxides and TiCoSb, whose gaps reach 2.2 eV, it fell short of all 14 measured coefficients, typically by a third."}, "notes": ["BoltzTraP2 interpolated the bands from 173 k-points that symmetry leaves distinct, and misses further points near the edges by about 2 meV.", "Each mass is that of one parabolic band with as many holes and the same conductivity or Seebeck coefficient.", "The values without an axis are for grains of all orientations side by side. In so low a symmetry the axes are the conductivity's principal ones, which are found anew at each doping and temperature.", "While one sign of carrier conducts, the coefficient depends on how the relaxation time changes with energy, and not on its length. The second set of values has scattering in proportion to the density of states, which in doped crystals missed measurements by more, nearly always falling short, and sometimes had the wrong sign.", "Doping only moves the Fermi level in the static crystal's bands, which is crude at 10²¹ per cm³. Phonon drag and polarons are left out, and whether the crystal can be so doped or so heated isn't calculated.", "The remaining notes are on the crystal's structure and ground state.", "In a wide-gap oxide of Ti, V, Nb, Ta, Mo or W, the gap in r²SCAN is typically 0 to 15% below the measured edge of absorption, by our tests."], "caution": "Some of these results are doubtful; see the notes after them.", "structure": {"cell": {"a": 6.768, "b": 9.361, "c": 5.218, "beta": 101.17}, "sites": [["Y", "4g", 0, 0.3098, 0], ["Ti", "4i", 0.2449, 0, 0.4027], ["O", "2c", 0, 0, 0.5], ["O", "4i", 0.4219, 0, 0.7226], ["O", "8j", 0.2337, 0.1626, 0.2082]], "relaxed_in": "r²SCAN", "starting_structure": "a calculated one from the Alexandria database"}, "values": {"net_doping_per_cm3": [1e+18, 1e+19, 1e+20, 1e+21], "seebeck_coefficient_microvolt_per_K": {"300 K": [627, 430, 242, 120], "600 K": [763, 565, 370, 192], "900 K": [828, 630, 432, 242]}, "seebeck_coefficient_with_scattering_by_density_of_states_microvolt_per_K": {"300 K": [551, 354, 164, 10], "600 K": [661, 463, 267, 88], "900 K": [734, 536, 338, 151]}, "seebeck_coefficient_by_axis_microvolt_per_K": {"best conducting": {"300 K": [620, 423, 235, 114], "600 K": [750, 552, 357, 182], "900 K": [816, 617, 420, 231]}, "second": {"300 K": [614, 416, 281, 144], "600 K": [803, 604, 408, 220], "900 K": [853, 655, 457, 260]}, "third": {"300 K": [666, 469, 228, 104], "600 K": [750, 552, 357, 184], "900 K": [826, 628, 430, 243]}}, "conductivity_over_relaxation_time_1e18_per_ohm_m_s": {"300 K": [0.012, 0.12, 1.2, 9.5], "600 K": [0.008, 0.08, 0.78, 6.7], "900 K": [0.0056, 0.055, 0.55, 5.0]}, "conductivity_over_relaxation_time_by_axis_1e18_per_ohm_m_s": {"best conducting": {"300 K": [0.024, 0.24, 2.3, 17], "600 K": [0.014, 0.14, 1.4, 11], "900 K": [0.0092, 0.092, 0.91, 8.2]}, "second": {"300 K": [0.0071, 0.07, 0.67, 7.0], "600 K": [0.0059, 0.059, 0.59, 5.5], "900 K": [0.0048, 0.048, 0.48, 4.5]}, "third": {"300 K": [0.0065, 0.066, 0.67, 4.6], "600 K": [0.004, 0.04, 0.39, 3.2], "900 K": [0.0027, 0.027, 0.26, 2.4]}}, "fermi_level_below_the_valence_band_top_eV": {"300 K": [-0.12, -0.06, 0.0, 0.1], "600 K": [-0.32, -0.21, -0.08, 0.05], "900 K": [-0.56, -0.38, -0.2, -0.02]}, "conductivity_mass_in_electron_masses": {"300 K": [2.3, 2.3, 2.3, 3.0], "600 K": [3.5, 3.5, 3.6, 4.2], "900 K": [5.1, 5.1, 5.1, 5.6]}, "seebeck_mass_in_electron_masses": {"300 K": [2.8, 2.8, 3.0, 4.5], "600 K": [4.0, 4.0, 4.1, 4.5], "900 K": [4.4, 4.5, 4.5, 4.5]}, "highest_power_factor_over_relaxation_time_1e10_W_per_m_K2_s": {"300 K": 14, "600 K": 25, "900 K": 29}, "doping_at_that_power_factor_per_cm3": {"300 K": 1e+21, "600 K": 1e+21, "900 K": 1e+21}, "seebeck_coefficient_at_that_power_factor_microvolt_per_K": {"300 K": 120, "600 K": 192, "900 K": 242}, "gap_of_these_bands_eV": 4.39}, "ground_state": {"method": "r²SCAN", "program": "dft", "energy_above_hull_meV_per_atom": 43, "magnetic_order": "none"}, "notes_on_the_results": {"notes": ["The bands have a gap of 4.39 eV, against a gap of 4.39 eV without spin–orbit coupling.", "Within 0.3 eV of their top, the valence bands have maxima at the zone-boundary point k = (0, 1, 0) (one valley), at the zone-boundary point k = (0, 1, 0.5) (one valley, 0.11 eV lower), at the zone-boundary point k = (0, 0, 0.5) (one valley, 0.12 eV lower), at the zone-boundary point k = (0.5, 0.5, −0.5) (2 valleys, 0.14 eV lower) and further off at other points. Here k is in the reciprocal axes of the conventional cell. Valleys with a barrier of under 15 meV between them count as one.", "The highest power factor is sought among the dopings of 10¹⁷ to 10²¹ per cm³ that give the coefficient the carriers' own sign, and leave the Fermi level within 0.5 eV of the gap. At 300, 600 and 900 K it is still rising at one of those limits.", "The remaining notes are on the crystal's structure and ground state.", "The crystal lies 43 meV per atom above another structure of this formula, one built by analogy with a form of Nd₂Ti₂O₇, in space group P2_1.", "Another structure of this formula, a measured one (COD 4030878) in space group Fd-3m, lies 34 meV per atom below the crystal."]}, "run_times": {"this_property": ["r²SCAN+SOC single point with band energies, 2 runs (11 atoms, 64 k-points): 14 s (bands at 77 k-points) and 21 s (bands at 136 k-points) on 16 vCPUs (AMD EPYC).", "BoltzTraP2, band interpolation and Boltzmann transport (11 atoms, 13 bands, 173 irreducible k-points): 7 s on 4 vCPUs (Intel Xeon).", "BoltzTraP2, band interpolation and search for valleys (11 atoms, 13 bands, 173 irreducible k-points): 3 s on 4 vCPUs (Intel Xeon).", "Together these used 10 vCPU-minutes."]}}